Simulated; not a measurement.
{"formula": "PbFePuO6", "space_group": "P-31c", "property": "magnetic ordering temperature, exchange couplings and magnons", "method": {"name": "r²SCAN+U (U = 2.5 eV on Fe and 1 eV on Pu) fit to collinear orders' energies, with a classical Monte Carlo", "program": "The DFT code and UppASD 6.0.2", "known_error": "On oxides and fluorides with a U it was mostly too low, and came within a quarter of the measured ordering temperature for 7 of 9 in our first test but only 1 of 11 in a second, where it gave 0.1 to 2 times the measured one, and it was far too high for a ferromagnetic iodide."}, "notes": ["The couplings are from the energies of collinear orders, with the relaxed crystal held. 12 runs were made, in cells of up to 36 atoms. The k-meshes have 20 to 48 points.", "The Curie–Weiss temperature is much rougher than an ordering temperature, and can have the wrong sign where couplings compete.", "With a U the couplings and magnons may still be too strong. Classical spins order too low, which can hide that in the temperature.", "The remaining notes are on the crystal's structure and ground state.", "In our tests on oxides, the gap in r²SCAN with a U missed measured ones by 0.5 eV on average, and was about as often too wide as too narrow.", "With spin–orbit coupling a gap in r²SCAN+U is usually too narrow, so it needn't be nearer the real one than the gap without.", "r²SCAN+U can choose the wrong magnetic order, or give one to a crystal that really has none."], "caution": "Some of these results are doubtful; see the notes after them.", "structure": {"cell": {"a": 5.35, "c": 10.678}, "sites": [["Pb", "2b", 0, 0, 0], ["Fe", "2c", "1/3", "2/3", 0.25], ["Pu", "2d", "2/3", "1/3", 0.25], ["O", "12i", 0.0038, 0.3706, 0.6476]], "relaxed_in": "r²SCAN+U (U = 2.5 eV on Fe and 1 eV on Pu)", "starting_structure": "a calculated one from the Alexandria database"}, "values": {"neel_temperature_K": null}, "ground_state": {"method": "r²SCAN+U", "program": "dft", "energy_above_hull_meV_per_atom": 177, "magnetic_order": "antiferromagnetic"}, "notes_on_the_results": {"notes": ["The fit is too poor for any of the figures below to be given as a value. Such a misfit comes from couplings of more than two spins, from orbitals that are filled differently in different orders, or from longer couplings than could be fitted.", "They are fitted to E = −Σ J e·e over pairs of unit vectors, so a positive J favours parallel spins. There are 7 couplings, out to 6.2 Å, which take in those of longer bonds. Of the couplings, 5 are too small to tell from none, and taken as none. The fit misses the energies by 1.00 meV per spin, where those energies span 9.0 meV per spin. The spins are Fe 4.5 and Pu 1.5 μB, as their shares of the net moment when all are parallel. Spin–orbit coupling is left out, and the functional describes the f moments of Pu badly, so what follows may be far from the truth.", "The chief couplings in meV, each with the first atom's number of such neighbours and how their spins lie: Fe–Pu +2.17 (3 at 3.09 Å, 33% opposed); Fe–Fe −1.01 (6 at 5.35 Å, 67% opposed).", "All of one atom's couplings add up to: Fe +4.20, Pu +2.17 meV. In such a sum each counts as positive where it favours this order. In the model, parallel spins lie 0.14 meV per spin below this order, with the structure held.", "Cooled in UppASD, the model ends in a spiral or canted state, 0.33 meV per spin below this order. That gain is 17.1% of the cooled state's energy. In that state the Fe–Pu pairs at 3.09 Å that are opposed in this order have a mean cosine of +0.71, and the Fe–Fe pairs at 5.35 Å that are opposed in this order have a mean cosine of +0.26. The gain is under twice what the fit misses its own energies by, so it doesn't show which state is really lower.", "In a classical Monte Carlo (UppASD) it is disordered even at a twenty-fifth of the 16 K of mean field, so no ordering temperature or magnons are given. The Curie–Weiss temperature is −6.2 K for these classical spins.", "With the same couplings, quantum spins that all had one S would have mean-field and Curie–Weiss temperatures (S + 1)/S times as large as these classical ones. But the model's moments differ in size, and if the real spins do too, no such factor holds.", "The remaining notes are on the crystal's structure and ground state.", "The ground state's moments on plutonium are the spins alone, without the orbital moments that spin–orbit coupling brings. The real moments on plutonium, and their order, may be quite different, or they may vanish.", "The ground state's band edges weren't searched for again with spin–orbit coupling, so its gap with that may be too wide."]}, "run_times": {"this_property": ["r²SCAN+U single point, 7 runs (36 atoms, 20 k-points, spin-polarised): 16 to 54 s each on 16 vCPUs, summing to 3.2 min.", "r²SCAN+U single point, 5 runs (18 atoms, 48 k-points, spin-polarised): 99 s to 2.4 min each on 4 vCPUs (Intel Xeon), summing to 10 min.", "UppASD, classical Heisenberg Monte Carlo temperature scan with the model's ground state (8 spins and 24 couplings per cell, supercells of some thousands of spins): 80 s on 16 vCPUs (AMD EPYC).", "Together these used 1.9 vCPU-hours."]}}